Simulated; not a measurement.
{"film": "amorphous InGaZnO₄", "defect": "one added H", "method": "Plane-wave PAW DFT in VASP 6.6.1, with the potentials In_d, Ga_d_GW, Zn, O and H, at 450 eV, in a periodic amorphous cell of about 72 metal atoms, made self-consistent at the one k-point (¼, ¼, ¼). Each run begins with a rough one in PBEsol, which in a charged cell gives a BRMIX warning, as it starts from neutral atoms. Every run is a single point at a structure that r²SCAN relaxed in our DFT code, in a cell that a learned potential had quenched. A defect's structure is a minimum from a search about one site. It needn't be the lowest there, nor its charge the stable one. The cell has one defect for about 100 O, and a uniform background cancels any charge. Its O are matched to the perfect film's by the least movement, which also names any vacant site, and a distance from the defect is from the nearest of that site and its H. r²SCAN and LAK are meta-GGAs, and HSE06 is a screened hybrid. A quadrupole coupling, as NMR sees it, is C_Q = eQV_zz/h, where V_zz is the largest principal value in size of the electric field gradient at the nucleus, with the atoms at rest and no spin. η is that tensor's asymmetry, from 0 to 1, and near 1 the sign of C_Q means little. Q is 2.85783 for ²H, −25.58 for ¹⁷O, 772 for ¹¹⁵In, 107 for ⁷¹Ga and 122 for ⁶⁷Zn, in mb (Pyykkö, Mol. Phys. 116, 1328, 2018), the last good to 8%. The cores are frozen, so their polarisation is left out. The atoms described are any H, any hydroxyl's O, the nearest metal to any H on metal and, where electrons are trapped, the nearby metal or pair of metals whose spheres gain most s electrons in r²SCAN. Beside an H, those must also match the metals that hold the electrons in our DFT code. If that leaves no O or no metal, the most changed one is added, which is that within 4 Å whose 1s level the defect moves most, up or down. In, Ga and Zn count as bonded to O within 2.65, 2.35 and 2.5 Å, and to H within 2.45, 2.2 and 2.25, and H to O within 1.3.", "film's_making": "The film is modelled by 8 cubic, periodic and stoichiometric cells of 168 atoms, with no surface and no hydrogen of their own. A learned potential cooled each from a melt, at 10 K/ps from 1,900 to 700 K, at no pressure. r²SCAN relaxed the cells to zero pressure, though a cube keeps a shear stress of about 1 GPa, and aged them: it put a vacancy (neutral, and +2) or a proton at each O, or a hydride beside each metal atom, relaxed, undid that and relaxed again, and kept any form that was over 0.04 eV lower with no O–O or metal–metal bond. A wider search can still find lower ones. A sputtered or ALD film isn't made so, and its structure may differ.", "known_errors": "Against PySCF's r²SCAN with all electrons in 11 small molecules, the gradients at In, Ga and Zn were on average 10 to 12% too small with the usual potentials, and 2 to 4% with semicore ones, which free the next s and p shells. With either they were about 4% too small at O, and 3% too large at H. In four cells of amorphous InGaZnO₄, semicore potentials raised In's by 10%, Ga's by 9% and Zn's by 4%. No value here is corrected for that. In five defects' cells with the usual potentials, a cutoff of 600 eV or four k-points moved an element's in r²SCAN by under 1% on average. No larger cell was tried, and no second code has repeated a film.", "lab_check": "Against seven measured couplings of Zn, Ga and O in crystalline oxides and hydroxides, r²SCAN's median miss was 20%, which misses our bar of 15%, LAK's 20% and HSE06's 18%. r²SCAN's were 20 to 26% too small at three Ga, 43% at the one Zn, and up to 17% too large at three O. With semicore potentials, which we tried afterwards, its median miss was 18%. We found none at In or H, or in a film.", "series": "Quadrupole couplings: added H atoms in amorphous InGaZnO₄", "cell": {"name": "cell 4, site 106", "atoms_with_no_defect": "In24 Ga24 Zn24 O96", "side_Å": 12.96, "film's_density_g/cm³": 5.84}, "charge": "−1", "hydrogen_is": "a hydroxyl", "atoms_within_4_Å_of_the_defect_or_described_below,_by_their_numbers_in_this_cell,_xyz_in_Å": "H 168: 0.00 0.00 0.00; O 108: 0.43 -0.74 -0.48; O 106: -1.52 1.22 0.34; Ga 33: -0.67 -2.35 -0.35; Ga 41: 1.00 0.05 -2.30; Zn 60: -2.10 -0.23 1.58; O 103: -2.27 -1.55 0.00; O 111: -0.77 0.64 -2.60; Zn 63: -2.27 1.20 -1.53; O 88: 1.85 -1.71 1.71; O 157: 2.05 1.55 -1.86; O 143: -0.93 -0.80 2.96; In 1: 2.68 -1.87 -0.21; Ga 34: -1.46 2.80 1.16; Ga 37: 0.19 -2.17 2.57; O 163: 2.66 1.28 1.64; O 148: 2.21 -1.48 -2.23; O 151: -0.51 -3.27 1.27; Zn 67: 2.12 0.03 3.01; O 139: -0.10 -3.23 -1.80; In 13: 0.12 0.65 4.51", "about_this_form": ["A wider search in r²SCAN has since found a lower form at this site and charge.", "In r²SCAN this form's highest filled level lies over the conduction edge or within 0.3 eV of it, so in a larger cell the band may take its electrons.", "Its H is bonded as at charge +1, and metals nearby trap the two further electrons. Except in Ga-rich films with no In, such forms nearly always lie over their site's form at +1 in HSE06, even with the Fermi level at the conduction edge.", "The film doesn't go back once this defect is undone, so its changes include a lasting rearrangement."], "nuclei": [{"nucleus": "²H of atom 168", "is": "a hydroxyl's H", "neighbours_(and_how_many_O_each_metal_has)": "nearest O at 0.981 and 1.98 Å; its O has Ga at 1.95 Å (4 O), Ga at 2.07 Å (5 O), In at 2.53 Å (6 O)", "C_Q_MHz": {"r²SCAN": 0.25, "LAK": 0.25, "HSE06": 0.251}, "η": {"r²SCAN": 0.09, "LAK": 0.1, "HSE06": 0.09}}, {"nucleus": "¹⁷O of atom 108", "is": "a hydroxyl's O", "neighbours_(and_how_many_O_each_metal_has)": "Ga at 1.95 Å (4 O), Ga at 2.07 Å (5 O), In at 2.53 Å (6 O); H at 0.981 Å", "from_the_defect_Å": 0.98, "in_the_perfect_film": "Ga at 1.90 Å (4 O), Zn at 1.94 Å (4 O), Ga at 2.01 Å (5 O), In at 2.32 Å (6 O)", "moved_from_there_Å": 0.26, "in_the_perfect_film_in_r²SCAN": {"C_Q_MHz": 2.99, "η": 0.79}, "C_Q_MHz": {"r²SCAN": 5.96, "LAK": 5.91, "HSE06": 6.02}, "η": {"r²SCAN": 0.91, "LAK": 1.0, "HSE06": 0.9}}, {"nucleus": "⁶⁷Zn of atom 67", "is": "a metal with a share of the trapped electrons", "neighbours": "O at 1.94, 2.14 and 2.19 Å; nearest metal In at 2.58 Å", "from_the_defect_Å": 3.68, "in_the_perfect_film": "O at 1.90, 1.94, 2.09 and 2.25 Å; nearest metal Zn at 2.88 Å", "moved_from_there_Å": 2.59, "s_electrons_gained_in_r²SCAN": 0.12, "in_the_perfect_film_in_r²SCAN": {"C_Q_MHz": 27.0, "η": 1.0}, "C_Q_MHz": {"r²SCAN": -21.5, "LAK": -22.5, "HSE06": -23.5}, "η": {"r²SCAN": 0.84, "LAK": 0.82, "HSE06": 0.8}}, {"nucleus": "¹¹⁵In of atom 13", "is": "a metal with a share of the trapped electrons", "neighbours": "O at 2.13, 2.16, 2.16 and 2.37 Å; nearest metal Zn at 2.58 Å", "from_the_defect_Å": 4.56, "in_the_perfect_film": "O at 2.02, 2.07, 2.09 and 2.18 Å; nearest metal Ga at 3.34 Å", "moved_from_there_Å": 0.22, "s_electrons_gained_in_r²SCAN": 0.1, "in_the_perfect_film_in_r²SCAN": {"C_Q_MHz": -147, "η": 0.52}, "C_Q_MHz": {"r²SCAN": -242, "LAK": -249, "HSE06": -264}, "η": {"r²SCAN": 0.83, "LAK": 0.78, "HSE06": 0.8}}], "other_atoms_within_4_Å": {"columns": "the atom (and its neighbours), its distance from the defect in Å, C_Q in MHz in the perfect film in r²SCAN, the same here in r²SCAN, LAK and HSE06, and η here in r²SCAN", "rows": ["O 106 (GaZn2, was GaZn3) 1.98 2.28 4.09 3.78 4.24 0.68", "Ga 33 (4 O) 2.47 -24.3 -26.3 -26.4 -27.2 0.90", "Ga 41 (5 O) 2.51 9.1 -11.6 -11.8 -12.3 0.23", "Zn 60 (4 O) 2.64 -17.7 21.4 21.6 21.9 0.84", "O 103 (Ga2Zn) 2.75 5.75 5.88 5.54 6.04 0.39", "O 111 (InGaZn) 2.79 4.89 4.76 4.28 5.05 0.46", "Zn 63 (4 O) 2.98 -19.2 16.5 16.7 16.8 0.56", "O 88 (In2GaZn, was In2Ga) 3.04 -3.70 -3.98 -3.79 -4.12 0.30", "O 157 (In2Ga) 3.17 5.27 5.64 5.23 5.90 0.50", "O 143 (InGaZn, was InGaZn2) 3.20 3.36 4.82 4.43 5.12 0.48", "In 1 (6 O) 3.28 -202 -207 -206 -219 0.14", "Ga 34 (4 O) 3.37 17.2 -21.9 -22.0 -23.1 0.69", "Ga 37 (4 O) 3.37 -12.5 22.8 22.7 23.8 0.68", "O 163 (InGaZn) 3.38 5.40 5.19 4.82 5.41 0.70", "O 148 (InGa2Zn) 3.47 -2.04 2.88 2.73 3.00 0.56", "O 151 (Ga2Zn) 3.54 6.09 5.60 5.22 5.80 0.23", "O 139 (InGa2) 3.69 -4.30 -4.20 -3.97 -4.33 0.95"]}, "run_times": ["r²SCAN ground state, with core levels and field gradients, in VASP, 2 runs (168 to 169 atoms): 755 to 1,881 s each on 16 vCPUs (AMD EPYC, Intel Xeon).", "LAK ground state, with core levels and field gradients, in VASP (169 atoms): 551 s on 16 vCPUs (Intel Xeon).", "HSE06 ground state, with core levels and field gradients, in VASP (169 atoms): 3,509 s on 16 vCPUs (AMD EPYC)."]}